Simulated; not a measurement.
{"step": "MoO(NH3)Cl3* → MoO(NH3)Cl2* + Cl*", "face": "β-Mo₂N(001)", "about": "Part of a network of reactions for the thermal atomic layer deposition of Mo2N on itself. The slab was cut from the crystal at rev-vdW-DF2's lattice (a = 4.244, c = 7.987 Å), and is 10.3 Å thick, with its lowest 67% of atoms held and Mo and N outermost. In rev-vdW-DF2 it had the lowest surface energy of 12 endings with the film's own formula, of 8 low-index faces that aren't polar, each in its smallest cell. In rev-vdW-DF2's tests of this slab with Cl, CO and an adatom, a finer k-mesh than the energies' moved an energy of adsorption by up to 0.03 eV (1.3%), a wider cell (where the site was the same) by 0.01 eV (0.4%), and more held layers by 0.01 eV (0.6%), where the percentages are of those energies' mean size. In rev-vdW-DF2 3.5% of the bulk crystal's phonon modes are imaginary, down to 125i cm⁻¹, so it may distort, though this slab didn't. By that functional's static energies this ending would take up more N wherever the film is stable, so a lone fragment here binds to a face that would probably be partly covered. Vibrations are taken on a rigid slab, so by the reduced mass the stretch of a bond to one of its N, other than H's, can be a quarter or more too low. The film is taken to be this form of the crystal, though it may grow in another, or be amorphous.", "method": "Plane-wave PAW DFT in our DFT code. rev-vdW-DF2 made the structures and vibrations, from starts that learned potentials proposed, and r²SCAN+rVV10, optB88-vdW and RPBE are single points on those structures. optB88-vdW is close kin to rev-vdW-DF2, so their agreement shows little, and RPBE has no dispersion, so it binds large fragments too weakly. A star marks what is adsorbed. Each fragment is alone in its cell on a clean face, where a film that grows is crowded and rough. Energies are electronic, with no zero-point energy unless they say so. The slab is Mo72N36, with its lowest 72 atoms held, in a cell of 1.08 nm² by 27.5 Å, with a dipole correction. Its k-mesh is 2×2 shifted for structures and 3×3 shifted for energies, which are extrapolated from a Gaussian smearing of 0.2 eV. Each energy had a search for lower electronic states. rev-vdW-DF2's also tested for a magnet, and the other methods have spin only where it found one. Wavenumbers are with the slab held still, so by the reduced mass the stretch of a bond to one of its atoms is too low, by up to about half where that atom is much the lighter. Reactants and products are each at their lowest found, and apart, from runs that aren't among those timed here. Atoms count as bonded within 1.22 times the sum of their covalent radii plus 0.1 Å, and hollows of different stacking aren't told apart.", "search": "The learned potential PET-MAD began 18 scans and 40 guesses with the bonds half made, and refined the lowest, which it also tried at 24 other places. Another learned potential climbed from 32 copies of the lowest tops. DFT tried 3 of the lowest paths, and a lower one may exist. Moves between sites and conformers are taken to be faster than the step. One calculator jumped between all these structures, which is the likely cause of any warning on its trajectory's energy.", "known_errors": ["Against 15 barriers of small molecules on Ru, Rh, Ir and NiAl, derived from measurements (three are those of functionals that match molecular beams, one of them RPBE), the mean absolute error was 0.41 eV (46% of the mean size) in rev-vdW-DF2, 0.50 (55%) in r²SCAN+rVV10, 0.35 (39%) in optB88-vdW and 0.16 (18%) in RPBE. On average rev-vdW-DF2 put the 7 from the gas 0.56 eV (77%) too low, the 5 splittings on the surface 0.29 eV (31%) too low and the 3 recombinations 0.28 eV (22%) too high. In rev-vdW-DF2, 29 differences between them of over 0.2 eV (0.87 on average) were 58% off, and 86% had the right sign. So rev-vdW-DF2 missed our pass mark (0.2 eV and 25%, with differences under 50% off and 85% right in sign). RPBE met it. Trends between faces are barely tested. No measured case had a halogen, a precursor or a large ligand, or was on Mo or a silicide.", "In all 26 whole reactions that were checked against tabulated enthalpies (of metal halides, carbonyls and RuO₄), all four methods put the way from the gaseous precursor to the film too far uphill, by a mean 1.6 to 1.9 eV a molecule (47% to 57% of the mean size). Their spread doesn't show this error, and how it's shared among the steps is unknown.", "A random 162 steps were searched again on PET-MAD alone, about three times as hard and from another seed. In rev-vdW-DF2 its top was over 0.1 eV lower (about 14% of a typical barrier) in 24, and that much higher in 11. Only 10 of the lower ones were converged saddles that lead to the products, and those were at most 0.5 eV lower.", "As a test of the program alone, VASP made r²SCAN+rVV10 single points on the same structures for 1099 steps of smaller fragments without spin. Its barriers differed from our DFT code's by a mean 0.004 eV (0.6% of their mean size), and by at most 0.03."], "outcome": "The top is a saddle that was converged on DFT's forces, with a negative curvature along its mode. DFT relaxations from its two sides gave the structures before and after it. Those could stop at 0.05 eV/Å, so either may be a shelf and no true minimum.", "top_above_the_reactants_eV": {"r²SCAN+rVV10": 0.55, "optB88-vdW": 0.5, "RPBE": 0.56}, "reaction_energy_eV": {"rev-vdW-DF2": 0.11, "r²SCAN+rVV10": 0.11, "optB88-vdW": 0.07, "RPBE": 0.08, "range": "0.04 eV, of values near zero (0.04 eV without RPBE)", "signs": "agree"}, "rates": {"about": "By transition-state theory, at kT/h over the highest in free energy of the top and the two sides, with no tunnelling, diffusion or count of equivalent paths. Where two fragments meet, a constant is per site, and is to be multiplied by both coverages. The adsorbate's atoms vibrate harmonically on a rigid slab, with imaginary modes and those under 50 cm⁻¹ raised to that, which understates the entropy of what is loosely bound.", "°C": [200, 300, 400], "forward": {"rev-vdW-DF2_zero_point_change_to_the_top_eV": -0.02, "rev-vdW-DF2_prefactor_over_the_top_at_300_°C_per_s": "7.0e+12", "log10_rate_constant_per_s": {"rev-vdW-DF2": [7.3, 8.3, 9.0], "r²SCAN+rVV10": [7.2, 8.2, 8.9], "optB88-vdW": [7.7, 8.7, 9.3], "RPBE": [7.1, 8.2, 8.9], "range": [0.6, 0.5, 0.4], "range_without_RPBE": [0.5, 0.5, 0.4]}}, "backward": {"rev-vdW-DF2_zero_point_change_to_the_top_eV": 0.0, "rev-vdW-DF2_prefactor_over_the_top_at_300_°C_per_s": "9.3e+11", "log10_rate_constant_per_s": {"rev-vdW-DF2": [7.3, 8.2, 8.7], "r²SCAN+rVV10": [7.3, 8.1, 8.7], "optB88-vdW": [7.4, 8.2, 8.7], "RPBE": [6.8, 7.7, 8.4], "range": [0.6, 0.5, 0.3], "range_without_RPBE": [0.1, 0.1, 0.0]}}}, "in_rev-vdW-DF2": {"apart": {"MoO(NH3)Cl3*": "Mo to 4 Mo; Cl to 1 Mo (×3); O to 1 Mo", "MoO(NH3)Cl2*": "Mo to 4 Mo; Cl to 1 Mo (×2); O to 1 Mo", "Cl*": "Cl to 2 Mo"}, "along_the_path": {"before": {"eV_against_the_top_on_the_structures_mesh": -0.37, "parting_Mo1–Cl3_Å": 2.45, "bonded": "Mo to 4 Mo; Cl to 1 Mo (×3); O to 1 Mo"}, "top": {"eV_against_the_top_on_the_structures_mesh": 0.0, "parting_Mo1–Cl3_Å": 2.96, "bonded": "Mo to 4 Mo; Cl to 1 Mo (×2); Cl to 2 Mo; O to 1 Mo"}, "after": {"eV_against_the_top_on_the_structures_mesh": -0.33, "parting_Mo1–Cl3_Å": 3.89, "bonded": "Mo to 4 Mo; Cl to 1 Mo (×2); Cl to 3 Mo; O to 1 Mo"}}, "at_the_top": {"bonds_to_the_slab_Å": {"Mo1–Mo(s)": [2.64, 2.72, 2.91, 3.03], "Cl2–Mo(s)": [2.49], "Cl3–Mo(s)": [2.53, 2.78], "Cl4–Mo(s)": [2.47], "O9–Mo(s)": [1.96]}, "own_bonds_Å": {"Mo1–Cl2": 2.5, "Mo1–Cl3": 2.96, "Mo1–Cl4": 2.49, "Mo1–N5": 2.27, "N5–H6": 1.02, "N5–H7": 1.02, "N5–H8": 1.02, "Mo1–O9": 1.89}, "bader_charge_e": -1.4, "bader_charges_e": {"Mo1": 1.22, "Cl2": -0.61, "Cl3": -0.62, "Cl4": -0.57, "N5": -1.03, "H6": 0.4, "H7": 0.39, "H8": 0.39, "O9": -0.97}, "work_function_eV": {"clean": 4.15, "with_it": 3.53}, "d_band_centre_of_the_bonded_atoms_when_clean_eV": -0.31, "largest_move_of_a_slab_atom_Å": 0.31, "wavenumbers_cm-1": "113i 71 84 92 102 109 136 144 151 169 200 215 221 238 258 272 363 455 596 599 650 1147 1582 1600 3341 3453 3469", "structure_Å": "Mo1 0.00 0.00 1.69; Cl2 1.69 -1.74 2.26; Cl3 -2.42 -1.69 1.92; Cl4 1.86 1.57 2.25; N5 -0.40 -0.02 3.92; H6 -1.03 0.77 4.07; H7 0.45 0.12 4.48; H8 -0.86 -0.88 4.23; O9 -1.22 1.44 1.78; Mo(s) -1.18 -1.35 -0.26; Mo(s) 1.77 1.55 -0.22; Mo(s) -1.14 1.64 -0.17; Mo(s) 1.72 -1.38 -0.20; Mo(s) -4.17 -1.46 -0.24"}}, "run_times": ["a search for a fragment's poses with the learned potential PET-MAD (117 atoms): 1,193 s on 16 vCPUs (Intel Xeon).", "a search for a step's saddles with the learned potential PET-MAD (117 atoms): 1,032 s on 16 vCPUs (Intel Xeon).", "rev-vdW-DF2 search for a saddle and its ends in our DFT code, with the learned potential PET-MAD choosing the steps (117 atoms): 2,095 s on 16 vCPUs (Intel Xeon).", "rev-vdW-DF2 relaxation of a slab in our DFT code (108 atoms): 56 s on 16 vCPUs (AMD EPYC).", "rev-vdW-DF2 single point on a slab in our DFT code, with a search for lower electronic states, 3 runs (108 to 117 atoms): 31 to 1,550 s each on 16 vCPUs (AMD EPYC, Intel Xeon).", "r²SCAN+rVV10 single point on a slab in our DFT code, with a search for lower electronic states, 2 runs (108 to 117 atoms): 227 to 319 s each on 16 vCPUs (AMD EPYC, Intel Xeon).", "optB88-vdW single point on a slab in our DFT code, with a search for lower electronic states, 2 runs (108 to 117 atoms): 95 to 209 s each on 16 vCPUs (Intel Xeon).", "RPBE single point on a slab in our DFT code, with a search for lower electronic states, 2 runs (108 to 117 atoms): 97 to 122 s each on 16 vCPUs (Intel Xeon).", "searches for saddles and their ends with a learned potential, and not DFT (117 atoms): 25 s on one shared H100.", "rev-vdW-DF2 force constants of an adsorbate by finite differences in our DFT code, 2 runs (117 atoms): 534 to 709 s each on 16 vCPUs (AMD EPYC, Intel Xeon)."]}